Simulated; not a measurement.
{"formula": "AcPuN2Br", "space_group": "P2_1/m", "property": "refractive index and optical absorption", "method": {"name": "r²SCAN by independent particles, moved to HSE06's gap, without excitons, local fields, phonons or spin–orbit coupling", "program": "dft", "known_error": "We have no test on magnets, and in our tests on 54 other crystals with direct gaps over 1.2 eV, it missed the refractive index measured below the gap by 3% on average."}, "notes": ["Spin–orbit coupling, which is left out, splits a partly filled f shell, and may change the gap and this spectrum markedly.", "The onsets share the error of HSE06's gap. We have no test on such magnets, and in our tests on four magnetic dioxides of actinides HSE06 missed the measured gap by 0.3 eV on average.", "The remaining notes are on the crystal's structure and ground state.", "A partly filled 5f shell has several states in r²SCAN, and a calculation can end in one that is up to 0.1 eV per atom above the lowest, with another gap and another ranking of the magnetic orders.", "r²SCAN puts the filled 5f levels of plutonium too high and the empty ones too low, so the real gap may be much wider than r²SCAN's, as it was by 1.5 to 2 eV in our tests of three dioxides.", "With spin–orbit coupling a gap in r²SCAN is usually too narrow, so it needn't be nearer the real one than the gap without.", "r²SCAN can choose the wrong magnetic order, or give one to a crystal that really has none."], "caution": "Some of these results are doubtful; see the notes after them.", "values": {"refractive_index_at_long_wavelengths": 2.46, "electronic_permittivity": 6.08, "refractive_index_at_589_nm": 2.64, "refractive_index_at_589_nm_by_polarisation": {"along b": 3.0, "at 51° from a": 2.28, "at 30° from c": 2.64}, "birefringence_at_long_wavelengths": 0.476, "birefringence_at_589_nm": 0.72, "abbe_number": null, "onset_of_direct_absorption_at_1_per_μm_eV": 1.89, "onset_above_band_gap_eV": 0.0, "onset_of_direct_absorption_at_10_per_μm_eV": 1.91, "direct_absorption_at_589_nm_per_μm": 21, "efficiency_of_an_ideal_solar_cell_0.5_μm_thick_by_direct_absorption_percent": 25.2}, "structure": {"cell": {"a": 7.606, "b": 4.279, "c": 8.014, "beta": 110.73}, "sites": [["Ac", "2e", 0.1717, 0.25, 0.4315], ["Pu", "2e", 0.1418, 0.25, 0.9297], ["N", "2e", 0.0002, 0.25, 0.6468], ["N", "2e", 0.9498, 0.25, 0.0817], ["Br", "2e", 0.5257, 0.25, 0.2624]], "relaxed_in": "r²SCAN", "starting_structure": "a calculated one from the Alexandria database"}, "ground_state": {"method": "r²SCAN", "program": "dft", "energy_above_hull_meV_per_atom": 9, "magnetic_order": "antiferromagnetic", "kind_of_order_is_decided_in_this_method": false}, "notes_on_the_results": {"notes": ["Every transition is moved up by 1.04 eV, which makes the least direct gap 1.89 eV, as in HSE06. That is also its band gap.", "The transition across r²SCAN's least direct gap is weak: its Kane energy 2|p|²/m is 0.03 eV, as a mean over polarisations. No transition at that point up to 3.0 eV higher has a mean Kane energy of 1 eV. But absorption is strong just above that gap, so the transition across the least direct gap doesn't describe the edge.", "The polarisations' onsets lie close together: their spread, from where one reaches 1 per μm to where all do, is 0.05 eV.", "Up to 9 eV, the mean ε₂, smoothed by 0.1 eV, has peaks of 4.8 at 2.1 eV, 3.5 at 2.7 eV, 4.9 at 5.4 eV and 6.0 at 7.9 eV.", "Light of 589 nm lies above the direct gap, so the index there is the real part of a complex one, which we haven't tested and which can change fast with the wavelength. The mean index doesn't rise from 656 nm to 486, where it is 3.39 and 2.52, so it has no Abbe number.", "The mean indices, the absorption, its onsets and the efficiency are from n and k averaged over the three principal polarisations, whose permittivities are the eigenvalues of the complex tensor. The electronic permittivity is the mean of those eigenvalues in the static limit, and so needn't be the mean index squared. At 589 nm the three polarisations have indices of 2.28, 2.64 and 3.00, and coefficients 4πk/λ of 3.8, 14 and 46 per μm. Where the polarisations differ much, a real film or powder can be far from their mean, depending on its grains' size and orientation.", "Sunlight (AM1.5G) offers 17.3 mA/cm² above the band gap of 1.89 eV, of which a film 500 nm thick on a mirror, with no reflection at its front, absorbs 17.2. With only the radiative loss of a perfect absorber with that gap, a film's efficiency would be 25.2%. That is as uncertain as the absorption near the edge.", "The shift exceeds the gap that it corrects, so the strength of the absorption near the edge is uncertain. Where that absorption is strong, the index is uncertain too, even at long wavelengths. In a magnet one shift for all transitions is crude, and those within an ion's own shell, which colour many such crystals, are missing. With Pu, spin–orbit coupling could lower the edge by anything from almost nothing to about 1.2 eV, and no value from this spectrum is corrected for that. If p, d or f levels of Pu form a band edge, spin–orbit coupling mixes them, which can brighten a weak or forbidden transition, though not one that parity forbids. r²SCAN misplaces the f levels of Pu, so the transitions from or to them are unreliable.", "The remaining notes are on the crystal's structure and ground state.", "The ground state's moments on plutonium are the spins alone, without the orbital moments that spin–orbit coupling brings. The real moments on plutonium, and their order, may be quite different, or they may vanish.", "The magnetic order is undecided, since the lowest states are too close to rank with confidence."]}, "run_times": {"this_property": ["HSE06 single point with band energies (20 atoms, 8 k-points, bands at 6 k-points, spin-polarised): 7.7 min on 32 vCPUs (Intel Xeon).", "PBEsol+U single point, 2 runs (20 atoms, 6 k-points, spin-polarised): 21 s to 3.0 min each on 4 vCPUs (Intel Xeon).", "PBEsol+U search for the lowest filling of the orbitals (20 atoms, 6 k-points, spin-polarised, light settings): 1.7 min on 4 vCPUs (Intel Xeon).", "HSE06 single point, with its SCF unconverged (20 atoms, 8 k-points, spin-polarised): 3.4 min on 16 vCPUs (Intel Xeon).", "HSE06 single point (20 atoms, 8 k-points, spin-polarised): 8.6 min on 16 vCPUs (Intel Xeon).", "r²SCAN single point with independent-particle optics, 2 runs (20 atoms, 100 k-points, spin-polarised): 1.9 min (1 k-point for the optics, 126 empty bands) and 37 min (186 empty bands, k·p interpolation between the k-points) on 16 vCPUs (Intel Xeon).", "Together these used 18 vCPU-hours."]}}